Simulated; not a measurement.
{"formula": "ZnTiO3", "space_group": "P-1", "property": "spin–orbit splittings at the band edges", "method": {"name": "r²SCAN with spin–orbit coupling", "program": "dft", "known_error": "In our tests on 11 semiconductors with no atom heavier than tellurium, r²SCAN's split-off energies were typically 5% under the measured ones (in Carrier and Wei, arXiv:cond-mat/0403409), while its gaps are usually too narrow, and its spin splittings have had only one test against measurement (Sakano et al., arXiv:1205.3005)."}, "notes": ["The bands, and so the gap, were made self-consistent with spin–orbit coupling, with no atom moved.", "The crystal has an inversion, which with time reversal keeps every level twofold, so no band's spins are split.", "Coordinates of k are in the reciprocal axes of the conventional cell.", "The remaining notes are on the crystal's structure and ground state.", "In a wide-gap oxide of Ti, V, Nb, Ta, Mo or W, the gap in r²SCAN is typically 0 to 15% below the measured edge of absorption, by our tests."], "structure": {"cell": {"a": 5.492, "b": 5.459, "c": 5.725, "alpha": 67.99, "beta": 65.25, "gamma": 70.11}, "sites": [["Zn", "2i", 0.0532, 0.4194, 0.2556], ["Ti", "2i", 0.2517, 0.9081, 0.0815], ["O", "2i", 0.0456, 0.7708, 0.9583], ["O", "2i", 0.1978, 0.6547, 0.3881], ["O", "2i", 0.3953, 0.1533, 0.1518]], "relaxed_in": "r²SCAN", "starting_structure": "a calculated one from the Alexandria database"}, "values": {"r²SCAN_gap_without_the_coupling_eV": 3.64, "r²SCAN_gap_with_the_coupling_eV": 3.64, "valence_top_at": "near k = (−0.33, 0.21, 0.04)", "conduction_bottom_at": "near k = (0.17, 0.15, 0.23)", "valence_spin_splitting_meV": 0, "valence_spin_splitting_coefficient_α_eV_Å": 0, "conduction_spin_splitting_meV": 0, "conduction_spin_splitting_coefficient_α_eV_Å": 0}, "measured": ["Measured on ZnTiO3 (R-3): band gap 3.1 eV."], "ground_state": {"method": "r²SCAN", "program": "dft", "energy_above_hull_meV_per_atom": 135, "magnetic_order": "none"}, "notes_on_the_results": {"notes": ["Without the coupling, neither edge is a threefold level that lies clear of the other bands, so no split-off energy is given.", "The remaining notes are on the crystal's structure and ground state.", "Another structure of this formula, one from the Materials Project in space group R-3, lies 126 meV per atom below the crystal."]}, "run_times": {"this_property": ["r²SCAN+SOC single point with band energies (10 atoms, 80 k-points, with a search for the band edges over many further k-points): 9 s on 16 vCPUs (AMD EPYC)."]}}